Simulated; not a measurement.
{"step": "the O vacancy + H₂ → 2 H on its cations", "site": "a vacancy of O", "place": "0.6 Å into the amorphous InGaZn₄O₇ from interface 1, amorphous InGaZn₄O₇ under amorphous HfO₂", "stack": "amorphous HfO₂ on amorphous InGaZn₄O₇", "series": ["the reactions of one O vacancy (at O142, a vacancy of O) in a stack of amorphous HfO₂ on amorphous InGaZn₄O₇, by the reagent", "the step the O vacancy + H₂ → 2 H on its cations, at the O vacancy of amorphous InGaZn₄O₇ in a stack of amorphous HfO₂ on amorphous InGaZn₄O₇, by its depth at interface 1, amorphous InGaZn₄O₇ under amorphous HfO₂"], "model": "The clean cell has 263 atoms and is 11.0 × 11.0 Å in the plane. It repeats 14 Å of amorphous InGaZn₄O₇ and 12 Å of amorphous HfO₂, with no vacuum. The periodic stack has 14 Å of amorphous InGaZn₄O₇ and 12 Å of amorphous HfO₂, with two abrupt interfaces and no hydrogen. Both glasses were melted and quenched together, with walls to keep their cations from mixing, on the learned potential NEP89, and then annealed on the learned potential PET-MAD, while a restraint kept the layers from polarising along the normal. This one was chosen from 10 that r²SCAN relaxed, by their energies, gaps, built-in fields and odd coordinations. r²SCAN aged it by keeping whichever of 560 local disturbances lowered it, and relaxed its atoms and its period at a fixed area. It is one model of many possible local structures.", "method": "Plane-wave PAW DFT in our DFT code, with waves that fade out about a cutoff of 510 eV and end at 561, the one k-point (¼, ¼, ¼) and 0.01 eV of Gaussian smearing. A model of springs sketched routes for this step, with its possible partners and the sides from which they meet. A learned potential followed those, and proposed 2 routes. The meta-GGA r²SCAN took a single point at each one's top, and relaxed the ends of each, with all atoms free in a fixed lattice. It ran a climbing-image nudged elastic band of five inner images on 1 of them. The screened hybrid HSE06 then relaxed that route's ends and band again. The values in the double range-separated hybrid HISS are single points on HSE06's structures. The values in r²SCAN+rVV10 and the GGA RPBE are single points on r²SCAN's structures. The periodic images of each stage's fitted dipole are removed by this study's own model of layered dielectrics. Every functional's start, top and end were solved with a search for lower electronic states. This is one step at one site of one model, and another mechanism can be lower. The energies have no vibrations, tunnelling or temperature.", "known_errors": "Against 10 measured activation energies of H₂'s reaction with dangling bonds and of the H's loss, with zero-point terms, HSE06 was 0.35 eV off on average (16% of their size). That missed our marks, but beat predicting no change between like cases. The others' mean misses were: HISS 0.36 eV (17%), r²SCAN 0.39 eV (18%). At the Si and Ge of a channel, its barriers counted from H₂ in the gas were on average 0.33 eV too low (21%), and its energies to free an H atom 0.48 eV too high (18%). Some of the measured barriers count from H₂ dissolved in the oxide, which could move that first error by 0.1 eV (6%) either way. Those are all in Si, SiGe, SiC or SiO₂, and no other material's, passivant's or step's energy was checked. In 162 cases drawn at random, a wider search from another seed found a top over 0.1 eV lower in r²SCAN for 11, by up to 1.05 eV (65% of its barrier). In 124 cases, VASP's r²SCAN barrier on the same structures differed by 0.01 eV on average (0.9%). A site alone was relaxed once from the clean stack's structure, with no search for lower forms. ", "notes": ["In HSE06 and r²SCAN the start's H₂ is stretched, so it is bound to the site and not free.", "In r²SCAN another route's start, with the reactants placed otherwise, lies 0.22 eV under this one's, so the barrier from there is that much higher.", "In r²SCAN another route's end, with the products placed otherwise, lies 0.11 eV under this one's, so the barrier from there is that much higher.", "The two paths differ in whether Ga6–Hf162 and Zn29–O122 change, so some of the functionals' spread may come from that."], "conventions": "The reaction energy is the end's less the start's. Each is this route's own local minimum, with the reactants or the products side by side, and their lowest form can lie well under it. Atoms keep their numbers in the clean stack, but for added ones and the site's own H, which follow those, and z runs across the layers. Each near atom is given in one periodic image, so a bond may cross the cell's edge. An IAO charge is an atom's charge in our DFT code's intrinsic atomic orbitals.", "bonds_in_HSE06": {"broken": ["Ga6–Hf162", "Zn29–O122", "Zn53–O240", "H264–H265"], "formed": ["Ga6–H265", "In15–O83", "In21–O240", "Zn53–H264", "Zn62–O98"]}, "barrier_eV": {"HSE06": 0.07, "HISS": 0.09, "r²SCAN": 0.03, "r²SCAN+rVV10": 0.04, "RPBE": 0.05}, "reverse_barrier_eV": {"HSE06": 1.39, "HISS": 1.52, "r²SCAN": 1.36, "r²SCAN+rVV10": 1.35, "RPBE": 1.4}, "reaction_energy_eV": {"HSE06": -1.32, "HISS": -1.43, "r²SCAN": -1.32, "r²SCAN+rVV10": -1.32, "RPBE": -1.35}, "eV over the neutral site alone and H₂ in the gas": {"start": {"HSE06": 1.29, "HISS": 1.2, "r²SCAN": 1.17, "r²SCAN+rVV10": 1.05, "RPBE": 1.88}, "top": {"HSE06": 1.36, "HISS": 1.29, "r²SCAN": 1.21, "r²SCAN+rVV10": 1.08, "RPBE": 1.93}, "end": {"HSE06": -0.03, "HISS": -0.24, "r²SCAN": -0.15, "r²SCAN+rVV10": -0.27, "RPBE": 0.53}}, "agreement_of_the_functionals": {"spread_of_the_barrier": "0.06 eV, or 86% of HSE06's barrier", "all_give_the_reaction_energy_one_sign": true}, "paths": {"HSE06": {"distance_along_it_angstrom": [0.0, 0.63, 1.21, 1.73, 2.26, 2.87, 3.42], "uncorrected_energy_eV": [0.0, 0.07, -0.39, -0.74, -1.07, -1.29, -1.33], "lengths_angstrom": {"Ga6–Hf162": [3.15, 3.28, 3.4, 3.47, 3.5, 3.54, 3.58], "Ga6–H265": [2.29, 1.93, 1.58, 1.55, 1.55, 1.56, 1.58], "In15–O83": [2.85, 2.82, 2.81, 2.76, 2.64, 2.46, 2.35], "In21–O240": [3.23, 3.25, 3.24, 3.1, 2.72, 2.36, 2.29], "Zn29–O122": [2.23, 2.24, 2.25, 2.24, 2.27, 2.37, 2.56], "Zn53–O240": [2.12, 2.15, 2.26, 2.64, 3.19, 3.49, 3.51], "Zn53–H264": [2.48, 2.47, 2.38, 1.99, 1.7, 1.66, 1.65], "Zn62–O98": [2.67, 2.68, 2.67, 2.63, 2.55, 2.38, 2.29], "Hf174–H264": [2.15, 2.0, 1.91, 1.97, 2.01, 2.02, 2.04], "H264–H265": [0.79, 0.93, 1.53, 1.86, 1.93, 2.01, 2.04]}}, "r²SCAN": {"distance_along_it_angstrom": [0.0, 0.53, 1.05, 1.59, 2.09, 2.69, 3.16], "uncorrected_energy_eV": [0.0, 0.03, -0.29, -0.7, -1.06, -1.29, -1.33], "lengths_angstrom": {"Ga6–H265": [2.26, 1.94, 1.6, 1.55, 1.55, 1.57, 1.57], "In15–O83": [2.8, 2.77, 2.75, 2.7, 2.61, 2.47, 2.38], "In21–O240": [3.17, 3.19, 3.18, 3.03, 2.69, 2.36, 2.3], "Zn53–O240": [2.14, 2.17, 2.27, 2.68, 3.18, 3.48, 3.52], "Zn53–H264": [2.47, 2.46, 2.4, 1.96, 1.68, 1.65, 1.64], "Zn62–O98": [2.63, 2.64, 2.62, 2.59, 2.51, 2.36, 2.27], "Hf174–H264": [2.13, 2.01, 1.9, 1.97, 2.01, 2.03, 2.04], "H264–H265": [0.8, 0.91, 1.44, 1.79, 1.92, 2.03, 2.05]}}}, "hydrogen's_vibrations_in_r²SCAN": {"moving_atoms_with_all_others_held": ["H264", "H265"], "harmonic_modes_per_cm": {"start": [328, 452, 764, 821, 1220, 3356], "top": [58, 428, 925, 1006, 1330, 1918], "end": [597, 721, 804, 948, 1604, 1866], "H₂ in the gas": [4437]}, "note": "The top's unstable mode needs atoms that are held here, so it isn't among these, and the top's zero-point term keeps a mode too many.", "zero_point_energy_to_add_eV": {"barrier": {"H": -0.079, "D": -0.056}, "top_over_H₂_in_the_gas": {"H": 0.08, "D": 0.05}, "reverse_barrier": {"H": -0.054, "D": -0.038}, "reaction_energy": {"H": -0.025, "D": -0.018}}}, "rates": {"about": "Estimates as (kT/h) exp(−barrier/kT), with any zero-point term above, and with no entropy or tunnelling. They are for atoms that already lie as at that end, so the supply of a reactant isn't in them. A barrier under 0.15 eV has none, nor has a path with no top between its ends, or an end that is held or that lies over a dip. The isotope ratio is from the harmonic partition functions of the modes above. An error of 0.1 eV is a factor of 18 at 125 °C, and of 6 at 400 °C.", "reverse at 125 °C": {"log10_per_second": {"HSE06": -4.0, "HISS": -5.6, "r²SCAN": -3.6, "r²SCAN+rVV10": -3.5, "RPBE": -4.1}, "spread_in_decades": 2.1, "rate_over_that_with_D_for_every_moving_H": 1.2}, "reverse at 400 °C": {"log10_per_second": {"HSE06": 3.1, "HISS": 2.2, "r²SCAN": 3.4, "r²SCAN+rVV10": 3.4, "RPBE": 3.1}, "spread_in_decades": 1.2, "rate_over_that_with_D_for_every_moving_H": 1.1}}, "electrons_in_HSE06": {"gap of amorphous InGaZn₄O₇, eV": 2.47, "start": {"iao_charges": {"H264": -0.01, "H265": 0.01, "Ga6": 0.26, "Zn53": 1.49, "Hf174": 1.45}, "localised orbitals over the valence edge of amorphous InGaZn₄O₇": [{"eV": 2.22, "spin": "both", "filling": 1.0, "largest_shares": {"Ga6": 0.33, "H265": 0.1, "O104": 0.09, "O131": 0.07}}]}, "top": {"iao_charges": {"H264": -0.15, "H265": 0.01, "Ga6": 0.38, "Zn53": 1.5, "Hf174": 1.41}, "localised orbitals over the valence edge of amorphous InGaZn₄O₇": [{"eV": 2.29, "spin": "both", "filling": 1.0, "largest_shares": {"Ga6": 0.24, "H265": 0.16, "H264": 0.15, "O104": 0.07}}]}, "end": {"iao_charges": {"H264": -0.46, "H265": -0.22, "Ga6": 0.77, "Zn53": 1.45, "Hf174": 1.4}, "localised orbitals over the valence edge of amorphous InGaZn₄O₇": [{"eV": 0.41, "spin": "both", "filling": 1.0, "largest_shares": {"H264": 0.21, "O190": 0.2, "H265": 0.11, "Zn53": 0.05}}]}}, "ends_in_HSE06": {"start": [{"atom": "H264", "bonds_angstrom": {"H265": 0.791, "Hf174": 2.154}, "bond_angles_degrees": [89.4]}, {"atom": "H265", "bonds_angstrom": {"H264": 0.791}}, {"atom": "Ga6", "bonds_angstrom": {"O201": 1.992, "O104": 2.014, "O131": 2.023, "Hf162": 3.147}, "bond_angles_degrees": [66.2, 95.0, 99.0, 101.6, 110.4, 163.9]}, {"atom": "Zn53", "bonds_angstrom": {"O111": 1.894, "O217": 1.91, "O92": 2.008, "O240": 2.123}, "bond_angles_degrees": [83.5, 94.9, 96.8, 100.6, 134.7, 157.1]}, {"atom": "Hf174", "bonds_angstrom": {"O243": 1.973, "O245": 2.027, "O81": 2.043, "H264": 2.154, "O190": 2.183, "O116": 2.19}}], "end": [{"atom": "H264", "bonds_angstrom": {"Zn53": 1.654, "Hf174": 2.037}, "bond_angles_degrees": [135.3]}, {"atom": "H265", "bonds_angstrom": {"Ga6": 1.577, "Hf174": 2.294}, "bond_angles_degrees": [153.2]}, {"atom": "Ga6", "bonds_angstrom": {"H265": 1.577, "O201": 1.866, "O131": 1.867, "O104": 1.907}, "bond_angles_degrees": [101.8, 103.1, 103.5, 111.2, 118.5, 119.2]}, {"atom": "Zn53", "bonds_angstrom": {"H264": 1.654, "O111": 1.944, "O217": 1.962, "O92": 1.991}, "bond_angles_degrees": [98.1, 99.2, 100.1, 105.9, 124.2, 124.9]}, {"atom": "Hf174", "bonds_angstrom": {"O81": 2.032, "H264": 2.037, "O243": 2.048, "O245": 2.092, "O190": 2.203, "O116": 2.243, "H265": 2.294}}]}, "near_atoms_in_HSE06_angstrom": {"start": {"H265": [-0.3, -0.13, -0.26], "H264": [-1.0, -0.31, -0.59], "Ga6": [1.81, 0.62, 0.22], "Hf174": [-1.99, 0.84, 0.95], "Zn53": [0.12, -2.42, -1.21], "O116": [-1.39, 2.35, -0.52], "O81": [-1.71, -0.79, 2.15], "O104": [2.59, 0.19, -1.59], "O111": [0.22, -1.34, -2.76], "O217": [0.51, -2.97, 0.58], "O254": [1.1, -0.92, 2.73], "O201": [1.66, 2.58, -0.12], "Zn33": [-1.04, 1.88, -2.42], "O190": [-3.03, -0.59, -0.34], "Zn32": [-2.43, -2.26, 0.79], "Hf162": [2.14, -2.2, 1.58], "Zn46": [-0.06, 3.5, 0.27], "O245": [-1.55, 2.26, 2.32], "O92": [-1.84, -2.83, -1.16], "O131": [3.25, 0.56, 1.64], "Zn62": [1.6, 0.0, -3.28], "Zn50": [2.94, -1.77, -1.51], "O97": [-2.52, 0.62, -2.73], "O238": [1.6, 2.37, 2.59], "Zn31": [1.87, 2.82, -2.02], "In14": [-3.15, -1.53, -2.26], "O243": [-3.75, 1.7, 0.69], "O240": [1.82, -3.37, -2.06], "Zn36": [-3.91, 1.11, -1.34], "Zn29": [-3.17, 3.58, -0.12], "Ga9": [-1.52, -4.67, -1.09], "In15": [1.28, -2.99, -4.06], "O98": [3.63, -1.75, -3.36], "O83": [-0.73, -4.6, -2.84], "O122": [-2.96, 5.27, -1.55], "In21": [4.69, -3.49, -3.54]}, "top, those over 0.1 Å from the start": {"H265": [0.0, 0.0, 0.0], "H264": [-0.83, -0.24, -0.34], "Ga6": [1.78, 0.72, 0.23], "O190": [-3.15, -0.64, -0.32]}, "end, those over 0.1 Å from the start": {"H265": [0.4, 0.68, 0.9], "H264": [-0.75, -0.16, -0.57], "Ga6": [1.84, 1.0, 0.33], "Hf174": [-1.89, 0.77, 0.85], "Zn53": [-0.25, -1.71, -0.84], "O116": [-1.38, 2.45, -0.55], "O104": [2.38, 0.17, -1.3], "O111": [0.33, -1.52, -2.69], "O217": [0.62, -2.86, 0.48], "O201": [1.69, 2.79, -0.2], "O190": [-3.18, -0.62, -0.28], "Hf162": [2.21, -2.3, 1.66], "Zn46": [-0.07, 3.61, 0.21], "O92": [-1.91, -2.76, -1.18], "O131": [3.17, 0.52, 1.54], "Zn62": [1.67, -0.13, -3.27], "Zn50": [2.82, -1.8, -1.44], "O238": [1.68, 2.41, 2.53], "Zn31": [1.84, 2.85, -2.13], "In14": [-3.27, -1.49, -2.24], "O240": [2.39, -3.55, -2.25], "Ga9": [-1.4, -4.53, -1.21], "In15": [1.15, -3.13, -3.95], "O98": [3.5, -1.5, -3.31], "O83": [-0.49, -4.46, -2.91], "O122": [-2.85, 5.47, -1.75], "In21": [4.37, -3.46, -3.4]}}, "run_times": ["r²SCAN relaxation in our DFT code (263 atoms): 108 s on 16 vCPUs (AMD EPYC).", "r²SCAN single point with a search for lower states in our DFT code, 5 runs (262 to 264 atoms): 173 to 605 s each on 32 vCPUs (AMD EPYC, Intel Xeon).", "sketches of the reaction's routes from a model of springs: 5 s on 2 vCPUs (AMD EPYC).", "searches for saddles and their ends with a learned potential, and not DFT (264 atoms): 101 s on one shared H100.", "r²SCAN single point in our DFT code, 2 runs (264 atoms): 59 to 63 s each on 16 vCPUs (AMD EPYC).", "r²SCAN relaxation of a reaction's end in our DFT code, 5 runs (262 to 264 atoms): 191 to 386 s each on 16 vCPUs (AMD EPYC, Intel Xeon).", "r²SCAN elastic band in our DFT code (264 atoms): 1,083 s on 32 vCPUs (AMD EPYC).", "HSE06 relaxation in our DFT code (263 atoms): 42 s on one H200.", "HSE06 single point with a search for lower states in our DFT code (263 atoms): 1,211 s on 32 vCPUs (AMD EPYC).", "HSE06 relaxation of a reaction's end in our DFT code, 2 runs (262 to 264 atoms): 34 to 38 s each on one H200.", "HSE06 relaxation of a reaction's end in our DFT code (264 atoms): 24 s on one H100.", "HSE06 elastic band in our DFT code (264 atoms): 150 s on one H100.", "HSE06 single point with a search for lower states in our DFT code, 2 runs (262 to 264 atoms): 64 to 73 s each on one H100.", "HSE06 single point with a search for lower states in our DFT code, 2 runs (264 atoms): 62 to 66 s each on one H200.", "HISS single point with a search for lower states in our DFT code, 2 runs (264 atoms): 92 to 230 s each on one H200.", "HISS single point with a search for lower states in our DFT code (263 atoms): 1,617 s on 32 vCPUs (AMD EPYC).", "HISS single point with a search for lower states in our DFT code, 2 runs (262 to 264 atoms): 85 to 90 s each on one H100.", "RPBE single point with a search for lower states in our DFT code, 5 runs (262 to 264 atoms): 125 to 150 s each on 32 vCPUs (AMD EPYC).", "r²SCAN+rVV10 single point with a search for lower states in our DFT code, 5 runs (262 to 264 atoms): 150 to 408 s each on 32 vCPUs (AMD EPYC).", "r²SCAN displacements of hydrogen in our DFT code, 3 runs (264 atoms): 554 to 675 s each on 16 vCPUs (AMD EPYC)."]}